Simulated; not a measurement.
{"formula": "ThSi", "space_group": "Pnma", "property": "phonon-limited electrical resistivity", "method": {"name": "Harmonic phonons and their coupling to the electrons by linear response in r²SCAN, without spin–orbit coupling, and then the Boltzmann equation, whose result our own script scales to the converged plasma energy", "program": "dft", "known_error": "In our tests it gave 0.35 to 1.6 times the measured resistivities of 37 compounds, and typically 0.85 times."}, "notes": ["The mesh of phonons stands for a supercell 11 Å wide. The electrons' smearing of 0.4 eV, with which the phonons were calculated, can hide a weak charge-density wave. For the sums over the Fermi surface, the phonons and their coupling were interpolated onto a much denser mesh.", "The resistivity that is given without an axis is the inverse of the conductivity's mean over directions, the mean free path is a mean too, and the plasma energy a root mean square.", "Spin–orbit coupling is left out, which may matter with Th.", "In our tests on 20 superconductors, λ in r²SCAN was typically 1.5 times the value inferred from experiment."], "caution": "Some of these results are doubtful; see the notes after them.", "structure": {"cell": {"a": 7.99, "b": 4.127, "c": 5.917}, "sites": [["Th", "4c", 0.18, 0.25, 0.1236], ["Si", "4c", 0.0379, 0.25, 0.6262]], "relaxed_in": "r²SCAN", "starting_structure": "a measured one from the Crystallography Open Database"}, "values": {"resistivity_300K_microohm_cm": 61, "resistivity_by_axis_300K_microohm_cm": {"a": 79, "b": 64, "c": 49}, "resistivity_rise_300K_percent_per_K": 0.37, "resistivity_77K_microohm_cm": 9.7, "resistivity_of_8nm_wire_along_best_of_three_axes_300K_microohm_cm": 72, "current_weighted_mean_free_path_300K_nm": 4.6, "drude_lifetime_300K_fs": 10, "electronic_thermal_conductivity_by_wiedemann_franz_300K_W_per_m_K": 12, "plasma_energy_eV": 2.8, "plasma_energy_by_axis_eV": {"a": 2.5, "b": 2.8, "c": 3.2}, "root_mean_square_fermi_speed_1e6_m_per_s": 0.38, "states_of_both_spins_at_fermi_level_per_eV_per_atom": 0.52, "electron_phonon_coupling_lambda": 0.48, "transport_electron_phonon_coupling": 0.45, "phonon_energy_below_which_half_of_the_transport_coupling_lies_meV": 12, "phonon_energy_below_which_half_of_the_resistivity_at_77K_lies_meV": 10}, "ground_state": {"method": "r²SCAN", "program": "dft", "energy_above_hull_meV_per_atom": 0, "magnetic_order": "none"}, "notes_on_the_results": {"notes": ["The density of states is averaged over much less than 0.1 eV, and a mean over that range differs from it.", "In μΩ cm, the resistivity is 1207 times the transport coupling, λ_tr, over the square of the plasma energy in eV, times 0.95 for how fully 300 K excites the phonons, and times 0.95 for the rest: the current favours the states that scatter least, and the bands change within kT of the Fermi level. The rise with temperature and the value at 77 K are by Ziman's formula, which at 77 K lay 10 to 80% above the full Boltzmann equation in our tests.", "The wire is a square one along c, the best of three directions at right angles, whose walls scatter every electron diffusely. Wires in other directions may differ: in our two tests on cubic metals, they gave up to 7% more in NiAl, and about twice as much in ReO₃.", "The mean free path isn't scaled to the converged plasma energy, and its convergence with the mesh for the Fermi surface wasn't checked. With an eighth of the points on the mesh for the Fermi surface, the resistivity comes out 1% lower, and changes by up to 2% along single directions, and the wire's differs by under 1%. The full mesh's density of states is within 3% of the converged one. The phonons' own mesh wasn't refined. At q = (0.5, 0, 0), q = (0.5, 0, 0.5), q = (0.5, 0.5, 0) and q = (0.5, 0.5, 0.5) in the reciprocal axes of the cell that is given, where a distortion would double the primitive cell, the phonons are merely interpolated, so an instability there could be missed.", "The remaining notes are on the crystal's structure and ground state.", "Only estimates put some other structures of this formula higher, so one may still be lower. They rest partly on a stored DFT result in the DFT code's r²SCAN, and partly on a structure that a learned potential relaxed, and DFT didn't."]}, "run_times": {"this_property": ["r²SCAN single point, 2 runs (8 atoms): 7 s (48 k-points) and 26 s (480 k-points) on 4 vCPUs (Intel Xeon).", "r²SCAN relaxation (8 atoms, 200 k-points, 4 steps): 5 s on 16 vCPUs (AMD EPYC).", "r²SCAN DFPT electron–phonon coupling with its ground state, Boltzmann resistivity and Eliashberg equations (8 atoms, 216 k-points, 8-point q-mesh, 4,096-point fine k- and q-mesh): 20 min on 60 vCPUs (AMD EPYC).", "Together these used 20 vCPU-hours."]}}